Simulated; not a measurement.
{"formula": "MgTi2Ta", "space_group": "P4/mmm", "property": "orbital make-up of the electronic states", "method": {"name": "r²SCAN, with Löwdin's projections of the states", "program": "our DFT code", "known_error": "In our tests on 61 crystals, our DFT code and VASP agreed within 0.05 eV on a centre and 1 point on a share nine times in ten, but another choice of orbitals often changes a share by 10 to 60% of itself, and typically moves a centre by 0.1 eV, or by 0.3 for an early metal's d and 0.7 for a metal's p."}, "notes": ["Our DFT code projects the states on free atoms' orbitals, made orthogonal by Löwdin's method, and our own script averages over energy, so counts and shares are approximate.", "A shell's centre is the mean energy of the middle 80% of its filled states, over all its element's atoms, and its marks are the means around their 10% and 90% points. Its count includes its share of the bonds, so a formally empty shell has one too.", "Energies are from the Fermi level, and states are counted down to −17 eV. A shell may have gaps between its marks, so its centre is a mean and needn't be a level. Weight in a distant band can pull a mark far out, and the centre too.", "Densities of states are of both spins, and are converged to about 5%, except beside narrow peaks and in dips. Those at the Fermi level are averaged over about 0.1 eV, so beside a steep edge they take in its tail.", "The rest of the states lies in shells that aren't named, such as most elements' outer s, or in no orbital, as between the atoms. Most metals' empty p shells aren't projected on, so their neighbours' counts and shares take in part of that weight.", "These states are calculated without spin–orbit coupling, which would split Ta 5d."], "caution": "The crystal's structure or ground state is in some doubt; see the notes after the results.", "structure": {"cell": {"a": 3.294, "c": 6.902}, "sites": [["Mg", "1a", 0, 0, 0], ["Ti", "2h", 0.5, 0.5, 0.2785], ["Ta", "1b", 0, 0, 0.5]], "relaxed_in": "r²SCAN", "starting_structure": "a calculated one from the Alexandria database"}, "values": {"filled_shells": {"Ti 3d": {"electrons_per_atom": 3.0, "centre_eV": -1.08, "lower_mark_eV": -2.7, "upper_mark_eV": -0.2}, "Ta 5d": {"electrons_per_atom": 4.3, "centre_eV": -1.42, "lower_mark_eV": -2.9, "upper_mark_eV": -0.3}}, "states_at_the_fermi_level_per_eV_per_atom": 1.06, "mean_states_per_eV_per_atom_in_ranges_from_the_fermi_level": {"−1.5 to 0 eV": 1.26, "−0.3 to 0 eV": 1.59, "0 to 0.3 eV": 0.81, "0 to 1.5 eV": 0.89}, "shares_at_the_fermi_level_percent": {"Ti 3d": 56, "Ta 5d": 19, "the rest": 25}, "states_at_the_fermi_level_per_eV_per_atom_of_its_element": {"Ti 3d": 1.18, "Ta 5d": 0.81}}, "ground_state": {"method": "r²SCAN", "program": "our DFT code", "energy_above_hull_meV_per_atom": 116, "magnetic_order": "antiferromagnetic"}, "notes_on_the_results": {"notes": ["Within 1.5 eV of the Fermi level the density of states, per eV and atom and averaged over about 0.1 eV, is highest (1.94) at the upper end of that range. Within 1.5 eV of the Fermi level it is lowest (0.46) at +0.75 eV.", "The remaining notes are on the crystal's structure and ground state.", "Started from a learned potential's guess instead, DFT relaxes the crystal into another form, with space group P4/mmm and 18.71 Å³ per atom, which is 11 meV per atom lower, and which the energy above the hull doesn't count.", "DFT often gives a metal weak moments that the real one lacks, so this one's may not be real."]}, "run_times": {"this_property": ["Our DFT code, r²SCAN single point with density of states (8 atoms, 320 k-points, 1,960-point k-mesh for the density of states, spin-polarised): 14 s on 16 vCPUs (AMD EPYC)."]}}